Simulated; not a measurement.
{"formula": "Co2RhS4", "space_group": "Imma", "property": "electric field gradients and quadrupole couplings", "method": {"name": "r²SCAN", "program": "dft", "known_error": "In our tests on 74 crystals, none a known magnet or with a U, 83 quadrupole couplings lay typically 10% from the measured ones, but small ones can be far off, and in four salts with nearly degenerate d orbitals Fe's Mössbauer splittings were mostly 1.6 to 3 times too large."}, "notes": ["The gradients are for atoms at rest. Vzz is the tensor's principal value of largest size. A coupling is the size of eQVzz/h, for the isotope's tabulated quadrupole moment Q (Stone, IAEA, INDC(NDS)-0833, 2021). A site's number counts its element's sites in the structure's order.", "The gradients are those of the magnetic state, whose order, uneven filling of the orbitals or slight distortion can give a site a gradient or an asymmetry that the structure's symmetry forbids. Where it makes a site's atoms differ, the largest is given. An NQR line leaves out the hyperfine field of that order, which would split it.", "The remaining notes are on the crystal's structure and ground state.", "r²SCAN's large moments can open a gap in a chalcogenide or pnictide of Fe, Co or Ni that is really a metal, as FeSe is, though a real gap may also be over twice as wide.", "r²SCAN can choose the wrong magnetic order, or give one to a crystal that really has none."], "caution": "Some of these results are doubtful; see the notes after them.", "values": {"sites": {"Co1": {"Vzz_1e21_V_per_m2": -3.21, "asymmetry": 0.05, "Vzz_axis": "at 46° to its shortest bond (to S)", "isotope": "59Co", "quadrupole_coupling_size_MHz": 32.6, "highest_NQR_line_MHz": 6.99}, "Co2": {"Vzz_1e21_V_per_m2": 1.71, "asymmetry": 0.97, "isotope": "59Co", "quadrupole_coupling_size_MHz": 17.4, "highest_NQR_line_MHz": 3.35}, "Rh": {"Vzz_1e21_V_per_m2": -3.18, "asymmetry": 0.12}, "S1": {"Vzz_1e21_V_per_m2": 0.92, "asymmetry": 0.34, "isotope": "33S", "quadrupole_coupling_size_MHz": 1.54, "highest_NQR_line_MHz": 0.783}, "S2": {"Vzz_1e21_V_per_m2": 0.54, "asymmetry": 0.93, "isotope": "33S", "quadrupole_coupling_size_MHz": 0.899, "highest_NQR_line_MHz": 0.511}}}, "structure": {"cell": {"a": 6.781, "b": 6.86, "c": 9.65}, "sites": [["Co", "4c", 0.25, 0.25, 0.25], ["Co", "4e", 0, 0.25, 0.6252], ["Rh", "4a", 0, 0, 0], ["S", "8h", 0, 0.027, 0.2439], ["S", "8i", 0.2357, 0.25, 0.0153]], "relaxed_in": "r²SCAN", "starting_structure": "a calculated one from the Materials Project"}, "ground_state": {"method": "r²SCAN", "program": "dft", "energy_above_hull_meV_per_atom": 6, "magnetic_order": "antiferromagnetic"}, "notes_on_the_results": {"notes": ["By Löwdin's projections, Co1's d orbitals hold 7.74 electrons, and dxy + dx²−y² − (dxz + dyz)/2 − dz² is −0.08, with z along the axis of Vzz; Co2's d orbitals hold 7.56 electrons, and dxy + dx²−y² − (dxz + dyz)/2 − dz² is +0.07, with z along the axis of Vzz. These counts move charge from anions to cations, so they compare only between sites with like neighbours, and to about 0.03 electron. A positive imbalance makes Vzz more positive, but uneven p orbitals, which aren't counted, often outweigh it.", "Where the asymmetry is near 1, Vzz's sign and axis say little."]}, "run_times": {"this_property": ["r²SCAN single point with electric field gradients (14 atoms, 192 k-points, spin-polarised): 27 s on 16 vCPUs (AMD EPYC).", "r²SCAN single point (14 atoms, 192 k-points, spin-polarised): 42 s on 16 vCPUs (AMD EPYC).", "Together these used 18 vCPU-minutes."]}}